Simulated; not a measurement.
{"formula": "BiZnO2Cl", "space_group": "P2_1/m", "property": "relaxed structure and formation energy", "method": {"name": "r²SCAN+rVV10", "program": "dft", "known_error": "On layered crystals in our tests, it missed measured formation enthalpies by 0.08 eV per atom and volumes by 1.9% on average. Its competing phases and elements may have used any of our builds. Put on one zero, their energies agreed within 0.13 meV per atom in nine of ten, but about one magnetic run in fifty ended in another state."}, "notes": ["The values with spin–orbit coupling rest on a further run, with no atom moved. All the others leave it out. In our tests on four compounds of Pb, formation energies lay 0.12 eV per atom below measured enthalpies on average without the coupling, and 0.03 below with it.", "The hull is built from a list of measured and predicted phases of these elements, in the same method. Most of those were relaxed by a learned potential and then loosely by DFT, which in a few left the potential's cell as it was.", "Without spin–orbit coupling, which lowers free atoms of Tl, Pb, Bi and Po, the cohesive energy is too high.", "A label such as O1 counts that element's sites, in the structure's order.", "Our list of phases has no other structure of this formula, so none was compared.", "Without spin–orbit coupling, a wide gap in r²SCAN+rVV10 of an oxide of Bi is typically within about 10% of the measured edge of absorption.", "With spin–orbit coupling a gap in r²SCAN+rVV10 is usually too narrow, so it needn't be nearer the real one than the gap without."], "values": {"formation_energy_eV_per_atom": -1.493, "energy_above_hull_meV_per_atom": 76, "cohesive_energy_eV_per_atom": 3.74, "band_gap_eV": 3.87, "gap_is_direct": false, "least_direct_gap_eV": 4.12, "density_g_per_cm3": 6.41, "volume_Å3_per_atom": 17.72, "magnetic_order": "none", "formation_energy_with_spin_orbit_eV_per_atom": -1.408, "band_gap_with_spin_orbit_eV": 3.56, "least_direct_gap_with_spin_orbit_eV": 3.75, "dimensions_of_bonding": 2, "is_polar": false, "nearest_neighbours_Å": {"Zn–O": 1.97, "Bi–O": 2.12, "Zn–Cl": 2.3}, "neighbours": {"Bi": "4 O (1 at 2.12, 1 at 2.25 and 2 at 2.27 Å), 3 Cl (2 at 3.15 and 1 at 3.32 Å) and 2 Zn at 3.29 Å", "Zn": "4 O (1 at 1.97, 1 at 2.07 and 2 at 2.15 Å) and 1 Cl at 2.30 Å [ZnO₄Cl square pyramid]", "O1": "3 Zn (1 at 1.97 and 2 at 2.15 Å) and 1 Bi at 2.12 Å", "O2": "1 Zn at 2.07 Å and 3 Bi (1 at 2.25 and 2 at 2.27 Å)", "Cl": "1 Zn at 2.30 Å and 3 Bi (2 at 3.15 and 1 at 3.32 Å)"}, "shortest_distances_of_other_pairs_Å": {"Zn–Zn": 3.0, "Bi–Bi": 3.66}, "lowest_mixture_of_other_formulas": [{"formula": "BiOCl", "space_group": "P4/nmm", "share_of_atoms": 0.6, "formation_energy_eV_per_atom": -1.504, "structure_is_from": "the Materials Project"}, {"formula": "ZnO", "space_group": "P6_3mc", "share_of_atoms": 0.4, "formation_energy_eV_per_atom": -1.665, "structure_is_from": "the Materials Project"}], "energy_above_that_mixture_meV_per_atom": 76}, "structure": {"cell": {"a": 6.048, "b": 4.112, "c": 7.127, "beta": 88.94}, "sites": [["Bi", "2e", 0.2068, 0.25, 0.1161], ["Zn", "2e", 0.0981, 0.25, 0.627], ["O", "2e", 0.0067, 0.25, 0.3632], ["O", "2e", 0.9508, 0.25, 0.8918], ["Cl", "2e", 0.4666, 0.25, 0.7016]], "relaxed_in": "r²SCAN+rVV10", "before_relaxation": {"source": "a calculated one, made by putting other elements into a structure from the Materials Project or the Crystallography Open Database and relaxing it with the learned potential PET-OMat", "space_group": "P2_1/m", "cell": {"a": 6.476, "b": 4.205, "c": 7.215, "beta": 94.05}, "sites": [["Bi", "2e", 0.196, 0.25, 0.1292], ["Zn", "2e", 0.0941, 0.25, 0.6354], ["O", "2e", 0.0087, 0.25, 0.3648], ["O", "2e", 0.9512, 0.25, 0.8878], ["Cl", "2e", 0.4416, 0.25, 0.7389]]}}, "notes_on_the_results": {"notes": ["DFT reaches this structure both by itself and after a learned potential has taken the relaxation's first steps. No distortion of lower symmetry was looked for, except any that an order of spins or orbitals brings, so the crystal may be unstable against one.", "Through its 4 O and 3 Cl, Bi shares edges with 6 Bi and 3 Zn, and corners with 3 Zn. Through its 4 O and 1 Cl, Zn shares edges with 3 Bi and 2 Zn, and corners with 3 Bi and 2 Zn (Zn–O–Zn 146°).", "The strongest bonds, judged by their lengths, form layers, and the shortest contact between those is Bi–Cl at 3.15 Å. The longer bonds between the layers would make it count as three-dimensional if all were about 0.1 Å shorter, so calling it layered says little about how firmly the layers hold.", "The formation energy is relative to rhombohedral Bi, hcp Zn, O₂ molecules and Cl₂ molecules.", "No moments survive from a start with parallel spins.", "The band gap is indirect, from the zone-boundary point k = (0.5, 0, 0.5) to Γ. The least direct gap lies at a point near k = (0.2, 0.35, −0.46). Here k is in the reciprocal axes of the conventional cell."]}, "run_times": {"relaxation_and_ground_state": ["r²SCAN+rVV10 single point, 3 runs (10 atoms, 48 k-points): from 6 s to 11 s (both of those: spin-polarised) on 4 vCPUs, summing to 27 s.", "r²SCAN+rVV10 relaxation, 3 runs (10 atoms): from 10 s (32 k-points, 7 steps) to 22 s (48 k-points, 9 steps) on 4 vCPUs (Intel Xeon), summing to 48 s.", "r²SCAN+rVV10 relaxation (10 atoms, 216 k-points, 2 steps): 5 s on 16 vCPUs (AMD EPYC).", "r²SCAN+rVV10 single point with band energies, 3 runs (10 atoms, 48 k-points): from 8 s (bands at 25 k-points) to 20 s (bands at 117 k-points) on 4 vCPUs (Intel Xeon Platinum 8488C), summing to 39 s.", "r²SCAN+rVV10+SOC single point with band energies (10 atoms, 48 k-points, bands at 14 k-points): 13 s on 4 vCPUs (AMD EPYC 9R45).", "r²SCAN+rVV10+SOC single point with band energies (10 atoms, 48 k-points, with a search for the band edges over many further k-points): 10 s on 16 vCPUs (AMD EPYC).", "Together these used 12 vCPU-minutes."]}}